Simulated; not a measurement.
{"formula": "Ba2MgZrS5", "space_group": "Cmc2_1", "property": "lattice thermal conductivity", "of": {"temperature_K": 300}, "method": {"name": "the phonons' Boltzmann equation with three-phonon, four-phonon and isotope scattering, and wave-like tunnelling between branches, on forces from r²SCAN+rVV10", "program": "The DFT code, phono3py 4.13 and FourPhonon 1.3, with our own scripts for the force constants", "known_error": "In our test of r²SCAN near 300 K on 44 crystals that are bonded in three dimensions, it lay typically 13% above single crystals' measured values and 50% above polycrystals', and one in ten was off by a factor of 2."}, "notes": ["The crystal is taken as perfectly ordered, and any mixing of its elements on one kind of site, as in a solid solution, would usually lower the conductivity, and greatly if their masses differ widely.", "The conductivity is a mean over directions, for the perfect lattice as it is at 0 K, whether or not that survives to this temperature.", "The force constants were fitted to the forces in 78 randomly displaced supercells, with Born charges found by perturbation theory with r²SCAN.", "The strongest bonds set the cubic forces' share, which says little of a loosely held atom.", "The carriers' medians are weighted by the heat that each mode carries, and that of the free path needn't be the product of the other two. These medians follow whichever modes still carry the heat, so more scattering can raise them.", "The carriers' speed along a direction is only its part that way, and the figures that name no direction are of the mean.", "Branches are counted from the lowest at each wavevector.", "The phonons' mesh has 390 wavevectors, and a listed mode's share of the heat is that of all its equivalent wavevectors together. The modes nearest Γ also stand for the longer waves that the mesh misses, so their shares, and those of the lowest frequencies, depend on the mesh.", "Tunnelling between branches is in the conductivity, and is left out of the shares of the heat and of the medians.", "An element's sites are numbered in the order in which the structure lists them.", "Wavevectors q are in the reciprocal axes of the conventional cell. After ≡ comes the shortest equivalent one.", "The remaining notes are on the crystal's structure and ground state.", "The gap in r²SCAN+rVV10 is typically 20 to 30% too narrow, by our tests."], "structure": {"cell": {"a": 4.024, "b": 17.643, "c": 12.822}, "sites": [["Ba", "4a", 0, 0.1071, 0], ["Ba", "4a", 0, 0.1303, 0.378], ["Mg", "4a", 0, 0.4456, 0.2342], ["Zr", "4a", 0, 0.212, 0.6677], ["S", "4a", 0, 0.0644, 0.6317], ["S", "4a", 0, 0.283, 0.0366], ["S", "4a", 0, 0.3073, 0.3023], ["S", "4a", 0, 0.3515, 0.684], ["S", "4a", 0, 0.498, 0.9012]], "relaxed_in": "r²SCAN+rVV10", "starting_structure": "a calculated one from the Alexandria database"}, "values": {"conductivity_W_per_m_K": 1.5, "conductivity_by_axis_W_per_m_K": {"a": 2.5, "b": 1.0, "c": 1.1}, "isotopically_pure_conductivity_W_per_m_K": 1.6, "conductivity_in_100_nm_grains_W_per_m_K": 1.2, "conductivity_by_axis_within_one_100_nm_grain_W_per_m_K": {"a": 2.1, "b": 0.71, "c": 0.75}, "frequency_below_which_heat_is_carried_in_100_nm_grains_cm-1": {"50%": 50, "90%": 135}, "percent_of_heat_by_the_lowest_three_branches_in_100_nm_grains": 50, "lattice_thermal_diffusivity_mm2_per_s": 1.0, "isochoric_heat_capacity_MJ_per_m3_K": 1.51, "heat_carriers": {"median_free_path_nm": 22, "median_speed_km_per_s": 2.1, "median_lifetime_ps": 10, "percent_of_heat_capacity_that_carries_half_the_heat": 0.63}, "heat_carriers_along_the_best_direction": {"median_speed_km_per_s": 1.6, "median_lifetime_ps": 6.1, "percent_of_heat_capacity_that_carries_half_the_heat": 1.3}, "heat_carriers_along_the_worst_direction": {"median_speed_km_per_s": 1.8, "median_lifetime_ps": 18, "percent_of_heat_capacity_that_carries_half_the_heat": 0.1}, "frequency_below_which_heat_is_carried_cm-1": {"50%": 39, "90%": 112}, "percent_of_heat_by_frequency_cm-1": {"0 to 20": 16, "20 to 40": 38, "40 to 60": 15, "60 to 80": 12, "80 to 100": 7, "100 to 120": 3, "120 to 140": 2, "140 to 160": 1, "160 to 180": 1, "over 180": 5}, "percent_of_heat_by_branch": {"1": 22, "2": 20, "3": 21, "4": 4, "5": 5, "6": 2, "7 to 54": 27}, "modes_that_carry_the_most_heat": [{"branch": 3, "at": "q = (0, 0, 1/5)", "equivalent_wavevectors": 2, "frequency_cm-1": 21, "speed_km_per_s": 4.1, "lifetime_ps": 39, "percent_of_heat": 3.5}, {"branch": 3, "at": "q = (0, 1/3, 0)", "equivalent_wavevectors": 2, "frequency_cm-1": 25, "speed_km_per_s": 3.8, "lifetime_ps": 30, "percent_of_heat": 3.0}, {"branch": 1, "at": "q = (0, 0, 1/5)", "equivalent_wavevectors": 2, "frequency_cm-1": 14, "speed_km_per_s": 2.6, "lifetime_ps": 81, "percent_of_heat": 2.9}, {"branch": 2, "at": "q = (1/13, 0, 0)", "equivalent_wavevectors": 2, "frequency_cm-1": 19, "speed_km_per_s": 2.9, "lifetime_ps": 44, "percent_of_heat": 2.7}, {"branch": 2, "at": "q = (1/13, 0, 1/5)", "equivalent_wavevectors": 4, "frequency_cm-1": 23, "speed_km_per_s": 2.6, "lifetime_ps": 34, "percent_of_heat": 2.6}, {"branch": 3, "at": "q = (0, 1/3, 1/5)", "equivalent_wavevectors": 4, "frequency_cm-1": 34, "speed_km_per_s": 3.6, "lifetime_ps": 17, "percent_of_heat": 2.5}, {"branch": 3, "at": "q = (1/13, 0, 0)", "equivalent_wavevectors": 2, "frequency_cm-1": 32, "speed_km_per_s": 4.8, "lifetime_ps": 15, "percent_of_heat": 2.4}, {"branch": 1, "at": "q = (1/13, 1/3, 1/5)", "equivalent_wavevectors": 8, "frequency_cm-1": 24, "speed_km_per_s": 2.3, "lifetime_ps": 22, "percent_of_heat": 2.3}], "heat_capacity_weighted_anharmonic_linewidth_percent_of_frequency": 3.6, "cubic_forces_at_classical_thermal_displacements_percent_of_harmonic": 20, "four_phonon_percent_of_heat_carrying_phonons_scattering": 8, "tunnelling_percent_of_conductivity": 13}, "ground_state": {"method": "r²SCAN+rVV10", "program": "dft", "energy_above_hull_meV_per_atom": 39, "magnetic_order": "none"}, "notes_on_the_results": {"notes": ["The conductivity would be 9% higher without four-phonon scattering, and 3% lower in the relaxation-time approximation.", "Our own correction for the longest sound waves, which phono3py's mesh samples poorly, gives 14% of the conductivity.", "The grains' walls are taken to scatter every phonon. The conductivity in grains includes 0.20 W/(m K) of tunnelling, which was calculated again with the walls' scattering added to the modes' widths. The values by axis within one grain include tunnelling.", "Tunnelling isn't calculated again for the mean values without four-phonon scattering and with one isotope of each element, but is held at 0.19 W/(m K).", "By the fitted force constants, the lowest optical mode at Γ is 45 cm⁻¹, moving the atoms mostly along a, with 87% of its kinetic energy on Zr; and the lowest mode of the waves that double the cell, at the zone-boundary point q = (1, 0, 0) ≡ (0, 1, 0), is 31 cm⁻¹, with 59% of its kinetic energy on Ba (38% on Ba2 and 22% on Ba1), 20% on S and 18% on Zr. Under 40 cm⁻¹ the fit can be off by tens of cm⁻¹, and can hide a weak instability. A mode can be low because its atoms are heavy, so these shares needn't show which atom is held most loosely.", "A separate calculation of its harmonic spectrum, by frozen waves, found no imaginary mode at its own wavevectors."]}, "run_times": {"this_property": ["Drawing of randomly displaced supercells: 2 s on 4 vCPUs (AMD EPYC).", "r²SCAN+rVV10 single point, 82 runs: from 10 s (54 atoms, 2×2×2 k-mesh) to 42 s (90 atoms, 12 k-points) on 16 vCPUs, summing to 25 min.", "r²SCAN DFPT permittivity and Born charges with their ground state (18 atoms, 81 k-points, further k-points of its own for the field's response): 51 s on 16 vCPUs (AMD EPYC).", "phono3py and FourPhonon, phonon Boltzmann transport with three-phonon scattering and randomly sampled four-phonon processes, after a fit of force constants to given forces (18 atoms, 390 three-phonon q-points): 4.8 min on 16 vCPUs (AMD EPYC).", "Together these used 8.1 vCPU-hours."]}}